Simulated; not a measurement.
{"formula": "Hf2Cu3Ga", "space_group": "Fmmm", "property": "relaxed structure and formation energy", "method": {"name": "r²SCAN", "program": "dft", "known_error": "On alloys and other crystals with few anions or none in our tests, it missed measured formation enthalpies by 0.05 eV per atom and volumes by 1.5% on average. Its competing phases and elements may have used any of our builds. Put on one zero, their energies agreed within 0.13 meV per atom in nine of ten, but about one magnetic run in fifty ended in another state."}, "notes": ["A learned potential took the relaxation's first steps, and DFT finished it. No distortion of lower symmetry was looked for, except any that an order of spins or orbitals brings, so the crystal may be unstable against one.", "The values with spin–orbit coupling rest on a further run, with no atom moved. All the others leave it out.", "The hull is built from a list of measured and predicted phases of these elements, in the same method. Most of those were relaxed by a learned potential and then loosely by DFT, which in a few left the potential's cell as it was.", "In our tests the cohesive energies of 22 transition metals missed by 0.4 eV per atom on average, and a compound carries its elements' errors in proportion.", "The states at the Fermi level are averaged over about 0.1 eV.", "A label such as Hf1 counts that element's sites, in the structure's order.", "The formation energy is relative to hcp Hf, fcc Cu and α-Ga.", "Our list of phases has no other structure of this formula, so none was compared."], "values": {"formation_energy_eV_per_atom": -0.254, "energy_above_hull_meV_per_atom": 70, "cohesive_energy_eV_per_atom": 4.8, "band_gap_eV": 0.0, "states_at_fermi_level_per_eV_per_atom": 0.69, "unenhanced_sommerfeld_coefficient_mJ_per_K2_per_mol_of_atoms": 1.64, "density_g_per_cm3": 11.03, "volume_Å3_per_atom": 15.49, "magnetic_order": "none", "formation_energy_with_spin_orbit_eV_per_atom": -0.253, "band_gap_with_spin_orbit_eV": 0.0, "states_at_fermi_level_with_spin_orbit_per_eV_per_atom": 0.7, "dimensions_of_bonding": 3, "is_polar": false, "nearest_neighbours_Å": {"Cu–Cu": 2.42, "Cu–Ga": 2.43, "Hf–Cu": 2.84, "Hf–Ga": 2.87}, "neighbours": {"Hf1": "4 Ga at 2.87 Å, 8 Cu at 2.87 Å and 2 Hf at 3.02 Å", "Hf2": "10 Cu (6 at 2.84 and 4 at 2.88 Å), 2 Ga at 2.88 Å and 2 Hf at 2.95 and 3.09 Å", "Cu1": "2 Cu at 2.43 Å, 3 Ga (1 at 2.45 and 2 at 3.02 Å) and 6 Hf (2 at 2.84 and 4 at 2.87 Å)", "Cu2": "4 Cu (1 at 2.42, 1 at 2.43 and 2 at 3.02 Å), 1 Ga at 2.43 Å and 6 Hf (2 at 2.84, 2 at 2.87 and 2 at 2.88 Å)", "Ga": "5 Cu (2 at 2.43, 1 at 2.45 and 2 at 3.02 Å) and 6 Hf (4 at 2.87 and 2 at 2.88 Å)"}, "shortest_distances_of_other_pairs_Å": {"Ga–Ga": 3.88}, "lowest_mixture_of_other_formulas": [{"formula": "HfCuGa", "space_group": "P6_3mc", "share_of_atoms": 0.5, "formation_energy_eV_per_atom": -0.467, "structure_is_from": "Alexandria"}, {"formula": "Hf7Cu10", "space_group": "Cmce", "share_of_atoms": 0.293, "formation_energy_eV_per_atom": -0.19, "structure_is_from": "the Materials Project"}, {"formula": "Hf2Cu7", "space_group": "C2/m", "share_of_atoms": 0.207, "formation_energy_eV_per_atom": -0.168, "structure_is_by_analogy": true}], "energy_above_that_mixture_meV_per_atom": 70}, "structure": {"cell": {"a": 6.04, "b": 8.428, "c": 14.607}, "sites": [["Hf", "8f", 0.25, 0.25, 0.25], ["Hf", "8g", 0.2441, 0, 0], ["Cu", "8i", 0, 0, 0.1661], ["Cu", "16m", 0, 0.2497, 0.417], ["Ga", "8i", 0, 0, 0.3336]], "relaxed_in": "r²SCAN", "before_relaxation": {"source": "a calculated one from the Alexandria database", "space_group": "Fmmm", "cell": {"a": 6.017, "b": 8.534, "c": 14.792}, "sites": [["Hf", "8f", 0.25, 0.25, 0.25], ["Hf", "8g", 0.2443, 0, 0], ["Cu", "8i", 0, 0, 0.1658], ["Cu", "16m", 0, 0.2497, 0.4169], ["Ga", "8i", 0, 0, 0.3337]]}}, "notes_on_the_results": {"notes": ["No lower state came from starting with parallel or opposed spins."]}, "run_times": {"relaxation_and_ground_state": ["The learned potential PET-MAD, first guess at the structure, which DFT may not use (12 atoms): 5 s on 4 vCPUs (AMD EPYC).", "r²SCAN single point, 9 runs (12 atoms): from 13 s (192 k-points, light settings) to 67 s (189 k-points, spin-polarised, light settings) on 4 vCPUs (Intel Xeon), summing to 6.0 min.", "r²SCAN single point, 3 runs: from 16 s (12 atoms, 504 k-points) to 27 s (12 atoms, 189 k-points, spin-polarised, light settings) on 16 vCPUs (Intel Xeon), summing to 63 s.", "r²SCAN relaxation, 2 runs (12 atoms): 25 s (245 k-points, 5 steps) and 36 s (504 k-points, 4 steps) on 16 vCPUs (Intel Xeon).", "r²SCAN single point with band energies (12 atoms, 240 k-points, bands at 206 k-points): 16 s on 16 vCPUs (AMD EPYC).", "r²SCAN single point with density of states (12 atoms, 96 k-points, 768-point k-mesh for the density of states): 14 s on 16 vCPUs (Intel Xeon).", "r²SCAN+SOC single point with density of states (12 atoms, 96 k-points, 768-point k-mesh for the density of states): 64 s on 16 vCPUs (Intel Xeon).", "Together these used 82 vCPU-minutes."]}}